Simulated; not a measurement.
{"series": "RhCl2*, on the clean faces of conductors", "what_changes": "the face", "about": "These values are gathered from the members' own records, and the series may have further members that aren't given here. A pair of members is compared in the methods that have both. The methods disagree on it if two put it in opposite orders, each by more than any stated margin, and it's otherwise too close to tell if one is within that margin. Signs are counted likewise. A percentage is null where the mean size is within the margin. Agreement between methods doesn't show that they're right.", "quantities": [{"quantity": "the energy of Rh(solid) + 2 HCl(g) → RhCl2* + H2(g), in eV", "methods_and_checks": ["Plane-wave PAW DFT. rev-vdW-DF2 made the structures and vibrations, from starts that learned potentials proposed, and r²SCAN+rVV10, optB88-vdW and RPBE are single points on those structures. optB88-vdW is close kin to rev-vdW-DF2, so their agreement shows little, and RPBE has no dispersion, so it binds large fragments too weakly. A star marks what is adsorbed. Each fragment is alone in its cell on a clean face, where a film that grows is crowded and rough. Energies are electronic, with no zero-point energy unless they say so. Against 9 binding energies of H, O and small molecules on Ru, Rh and Ir, derived from measurements, the mean absolute error was 0.33 eV (29% of the mean size) in rev-vdW-DF2, 0.49 (43%) in r²SCAN+rVV10, 0.33 (29%) in optB88-vdW and 0.29 (25%) in RPBE. In rev-vdW-DF2, all of them were too strong. RPBE's error is mostly that of NH₃ and two alkanes, which it binds too weakly or not at all. In rev-vdW-DF2, 7 differences between them of over 0.2 eV (0.61 on average) were 25% off, and 100% had the right sign. So rev-vdW-DF2 missed our pass mark (0.2 eV and 25%, with differences under 50% off and 85% right in sign). Trends between faces are barely tested. No measured case had a halogen, a precursor or a large ligand, or was on Mo or a compound. In all 26 whole reactions that were checked against tabulated enthalpies (of metal halides, carbonyls and RuO₄), all four methods put the way from the gaseous precursor to the film too far uphill, by a mean 1.6 to 1.9 eV a molecule (47% to 57% of the mean size). Their spread doesn't show this error, and how it's shared among the steps is unknown."], "members": [{"member": "MnP-type RhSi(011)", "note": "In DFT 3 of its 6 starts didn't stay whole, and the lowest of those became RhCl* + Cl*, so this minimum may be a high and short-lived one, whose energy is no guide to how strongly the face binds it.", "rev-vdW-DF2": -1.64, "r²SCAN+rVV10": -1.78, "optB88-vdW": -1.78, "RPBE": -0.87}, {"member": "Rh(100)", "rev-vdW-DF2": -1.86, "r²SCAN+rVV10": -2.29, "optB88-vdW": -1.98, "RPBE": -0.91}, {"member": "Rh(111)", "rev-vdW-DF2": -1.26, "r²SCAN+rVV10": -1.59, "optB88-vdW": -1.37, "RPBE": -0.38}, {"member": "Rh(211)", "rev-vdW-DF2": -2.42, "r²SCAN+rVV10": -2.8, "optB88-vdW": -2.48, "RPBE": -1.46}, {"member": "RhAl(110)", "rev-vdW-DF2": -1.64, "r²SCAN+rVV10": -1.85, "optB88-vdW": -1.78, "RPBE": -0.96}], "agreement": {"margin": 0.05, "all methods but RPBE": {"on_each_member's_sign": {"agree": 5, "disagree": 0}, "on_each_pair's_order": {"agree": 9, "disagree": 0, "too_close_to_tell": 1}}, "all methods": {"on_each_member's_sign": {"agree": 5, "disagree": 0}, "on_each_pair's_order": {"agree": 7, "disagree": 0, "too_close_to_tell": 3}}, "r²SCAN+rVV10 against rev-vdW-DF2": {"on_each_member's_sign": {"agree": 5, "disagree": 0}, "on_each_pair's_order": {"agree": 9, "disagree": 0, "too_close_to_tell": 1}, "mean_difference": -0.298, "mean_absolute_difference_as_percent_of_the_mean_size": 16.9, "mean_absolute_difference_in_changes_between_members_as_percent_of_their_mean_size": 29.5}, "optB88-vdW against rev-vdW-DF2": {"on_each_member's_sign": {"agree": 5, "disagree": 0}, "on_each_pair's_order": {"agree": 9, "disagree": 0, "too_close_to_tell": 1}, "mean_difference": -0.114, "mean_absolute_difference_as_percent_of_the_mean_size": 6.5, "mean_absolute_difference_in_changes_between_members_as_percent_of_their_mean_size": 7.5}, "RPBE against rev-vdW-DF2": {"on_each_member's_sign": {"agree": 5, "disagree": 0}, "on_each_pair's_order": {"agree": 7, "disagree": 0, "too_close_to_tell": 3}, "mean_difference": 0.848, "mean_absolute_difference_as_percent_of_the_mean_size": 48.1, "mean_absolute_difference_in_changes_between_members_as_percent_of_their_mean_size": 29.1}}}]}